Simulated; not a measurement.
{"formula": "RuSi2", "space_group": "Cmce", "property": "orbital make-up of the electronic states", "method": {"name": "r²SCAN, with Löwdin's projections of the states", "program": "our DFT code", "known_error": "In our tests on 61 crystals, our DFT code and VASP agreed within 0.05 eV on a centre and 1 point on a share nine times in ten, but another choice of orbitals often changes a share by 10 to 60% of itself, and typically moves a centre by 0.1 eV, or by 0.3 for an early metal's d and 0.7 for a metal's p."}, "notes": ["Our DFT code projects the states on free atoms' orbitals, made orthogonal by Löwdin's method, and our own script averages over energy, so counts and shares are approximate.", "A shell's centre is the mean energy of the middle 80% of its filled states, over all its element's atoms, and its marks are the means around their 10% and 90% points. Its count includes its share of the bonds, so a formally empty shell has one too.", "Energies are from the valence-band top, and states are counted down to −12 eV, or −17 for Si 3p. A shell may have gaps between its marks, so its centre is a mean and needn't be a level. Weight in a distant band can pull a mark far out, and the centre too.", "The shares of the highest filled and the lowest empty state are means over any states that are degenerate with them. Those within 0.3 eV can differ, since a flatter band nearby can outweigh that state.", "The rest of the states lies in shells that aren't named, such as most elements' outer s, or in no orbital, as between the atoms. At the lowest empty state it is so large that the named shells are a poor description. Most metals' empty p shells aren't projected on, so their neighbours' counts and shares take in part of that weight.", "The remaining notes are on the crystal's structure and ground state.", "In an intermetallic compound, boride, carbide or silicide of a transition metal, the gap in r²SCAN can be too wide as well as too narrow."], "structure": {"cell": {"a": 10.137, "b": 8.071, "c": 8.172}, "sites": [["Ru", "8d", 0.2148, 0, 0], ["Ru", "8f", 0, 0.1887, 0.1829], ["Si", "16g", 0.1269, 0.0508, 0.7248], ["Si", "16g", 0.1277, 0.2227, 0.4441]], "relaxed_in": "r²SCAN", "starting_structure": "a calculated one from the Materials Project"}, "values": {"filled_shells": {"Ru 4d": {"electrons_per_atom": 7.5, "centre_eV": -3.45, "lower_mark_eV": -6.8, "upper_mark_eV": -1.4}, "Si 3p": {"electrons_per_atom": 2.6, "centre_eV": -4.96, "lower_mark_eV": -9.8, "upper_mark_eV": -1.5}}, "shares_within_0.3_eV_of_the_valence_band_top_percent": {"Si 3p": 54, "Ru 4d": 19, "the rest": 27}, "shares_within_0.3_eV_of_the_conduction_band_bottom_percent": {"Ru 4d": 51, "Si 3p": 30, "the rest": 19}, "shares_of_the_highest_filled_state_percent": {"Si 3p": 57, "Ru 4d": 13, "the rest": 30}, "shares_of_the_lowest_empty_state_percent": {"Si 3p": 26, "Ru 4d": 25, "the rest": 49}}, "ground_state": {"method": "r²SCAN", "program": "our DFT code", "energy_above_hull_meV_per_atom": 0, "magnetic_order": "none"}, "run_times": {"this_property": ["Our DFT code, r²SCAN single point with density of states (24 atoms, 100 k-points, 567-point k-mesh for the density of states): 55 s on 16 vCPUs (AMD EPYC)."]}}